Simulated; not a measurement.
{"formula": "La3AgGeS7", "space_group": "P6_3", "property": "orbital make-up of the electronic states", "method": {"name": "r²SCAN, with Löwdin's projections of the states", "program": "our DFT code", "known_error": "In our tests on 61 crystals, our DFT code and VASP agreed within 0.05 eV on a centre and 1 point on a share nine times in ten, but another choice of orbitals often changes a share by 10 to 60% of itself, and typically moves a centre by 0.1 eV, or by 0.3 for an early metal's d and 0.7 for a metal's p."}, "notes": ["Our DFT code projects the states on free atoms' orbitals, made orthogonal by Löwdin's method, and our own script averages over energy, so counts and shares are approximate.", "A shell's centre is the mean energy of the middle 80% of its filled states, over all its element's atoms, and its marks are the means around their 10% and 90% points. Its count includes its share of the bonds, so a formally empty shell has one too.", "Energies are from the valence-band top, and states are counted down to −12 eV, or −17 for La 5d, Ge 4s, Ge 4p and S 3p. A shell may have gaps between its marks, so its centre is a mean and needn't be a level. Weight in a distant band can pull a mark far out, and the centre too.", "The shares of the highest filled and the lowest empty state are means over any states that are degenerate with them. Those within 0.3 eV can differ, since a flatter band nearby can outweigh that state.", "The rest of the states lies in shells that aren't named, such as most elements' outer s, or in no orbital, as between the atoms. Most metals' empty p shells aren't projected on, so their neighbours' counts and shares take in part of that weight.", "The d shell of La is wide enough to take in part of the neighbours' states, so its weight in the filled states can be too high.", "The f shell of La is empty in the free atom, so its count is mixed in from other states, and its weight in the filled states depends much on the projection.", "r²SCAN puts the empty f levels of La too low, so their share of the lowest empty states can be too high.", "The remaining notes are on the crystal's structure and ground state.", "r²SCAN puts Cu's and Ag's filled d levels too high, so such a compound's gap is typically 0.6 to 1.1 eV too narrow, and can close."], "values": {"filled_shells": {"Ag 4d": {"electrons_per_atom": 9.8, "centre_eV": -3.61, "lower_mark_eV": -4.4, "upper_mark_eV": -1.3}, "La 5d": {"electrons_per_atom": 1.7, "centre_eV": null, "lower_mark_eV": null, "upper_mark_eV": -0.9}, "La 4f": {"electrons_per_atom": 0.2, "centre_eV": -1.35, "lower_mark_eV": -4.2, "upper_mark_eV": -0.3}, "Ge 4s": {"electrons_per_atom": 1.2, "centre_eV": -9.9, "lower_mark_eV": -13.7, "upper_mark_eV": -6.5}, "Ge 4p": {"electrons_per_atom": 2.2, "centre_eV": null, "lower_mark_eV": null, "upper_mark_eV": -2.8}, "S 3p": {"electrons_per_atom": 4.7, "centre_eV": -2.08, "lower_mark_eV": -4.5, "upper_mark_eV": -0.6}}, "shares_within_0.3_eV_of_the_valence_band_top_percent": {"S 3p": 78, "Ag 4d": 10, "La 5d": 5, "La 4f": 4, "the rest": 3}, "shares_within_0.3_eV_of_the_conduction_band_bottom_percent": {"La 5d": 45, "La 4f": 19, "S 3p": 14, "Ge 4s": 10, "Ge 4p": 1, "the rest": 10}, "shares_of_the_highest_filled_state_percent": {"S 3p": 80, "Ag 4d": 8, "La 4f": 5, "La 5d": 4, "the rest": 3}, "shares_of_the_lowest_empty_state_percent": {"La 5d": 74, "La 4f": 11, "S 3p": 3, "Ge 4p": 2, "the rest": 10}}, "structure": {"cell": {"a": 10.502, "c": 5.877}, "sites": [["Ag", "2a", 0, 0, 0], ["La", "6c", 0.1238, 0.359, 0.0424], ["Ge", "2b", "1/3", "2/3", 0.6284], ["S", "2b", "1/3", "2/3", 0.2566], ["S", "6c", 0.0908, 0.2646, 0.5275], ["S", "6c", 0.1114, 0.5892, 0.7787]], "relaxed_in": "r²SCAN", "starting_structure": "a calculated one from the Materials Project"}, "ground_state": {"method": "r²SCAN", "program": "our DFT code", "energy_above_hull_meV_per_atom": 0, "magnetic_order": "none"}, "notes_on_the_results": {"notes": ["Part of La 5d lies far down, among the s bands, which pull its lower mark down to −11.6 eV, and can pull its centre too, which comes out at −3.25 eV, so neither is given as a value.", "Part of Ge 4p lies far down, among the s bands, which pull its lower mark down to −12.2 eV, and can pull its centre too, which comes out at −6.37 eV, so neither is given as a value."]}, "run_times": {"this_property": ["Our DFT code, r²SCAN single point with density of states (24 atoms, 45 k-points, 360-point k-mesh for the density of states): 66 s on 16 vCPUs (AMD EPYC)."]}}